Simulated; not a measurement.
{"formula": "Fe4O2(O3)(AsO4)3(O2)2", "space_group": "Cmm2", "property": "orbital make-up of the electronic states", "method": {"name": "r²SCAN+U (U = 2.5 eV on Fe), with Löwdin's projections of the states", "program": "our DFT code", "known_error": "In our tests on eleven compounds of Cr to Ni, VASP's U, which acts on other orbitals than our DFT code's, gave the d states 1 to 9 points more of the valence edge, in one made the lowest empty state another band's, and moved the d states' centre up by up to 0.4 eV and the anion's p down by up to 0.6 in the five where those were compared, while another choice of orbitals often changes a share by 10 to 60% of itself."}, "notes": ["Our DFT code projects the states on free atoms' orbitals, made orthogonal by Löwdin's method, and our own script averages over energy, so counts and shares are approximate.", "A shell's centre is the mean energy of the middle 80% of its filled states, over all its element's atoms, and its marks are the means around their 10% and 90% points. Its count includes its share of the bonds, so a formally empty shell has one too.", "What a shell has below the lowest energy that is counted, as in the 2s bands of N, O and F, is left out, so its count can be short.", "Energies are from the valence-band top, and states are counted down to −12 eV, or −17 for As 4s. A shell may have gaps between its marks, so its centre is a mean and needn't be a level. Weight in a distant band can pull a mark far out, and the centre too.", "The U lowers the filled states of the shell that it acts on and raises the empty ones, so these figures depend on its size.", "The shares of the highest filled and the lowest empty state are means over any states that are degenerate with them. Those within 0.3 eV can differ, since a flatter band nearby can outweigh that state.", "The rest of the states lies in shells that aren't named, such as most elements' outer s, or in no orbital, as between the atoms. Most metals' empty p shells aren't projected on, so their neighbours' counts and shares take in part of that weight.", "The remaining notes are on the crystal's structure and ground state.", "In our tests on oxides, the gap in r²SCAN with a U missed measured ones by 0.5 eV on average, and was about as often too wide as too narrow.", "r²SCAN+U can choose the wrong magnetic order, or give one to a crystal that really has none."], "caution": "The crystal's structure or ground state is in some doubt; see the notes after the results.", "values": {"filled_shells": {"Fe 3d": {"electrons_per_atom": 5.7, "centre_eV": -5.38, "lower_mark_eV": -7.1, "upper_mark_eV": -1.6}, "As 4s": {"electrons_per_atom": 0.5, "centre_eV": -8.96, "lower_mark_eV": -9.2, "upper_mark_eV": -6.5}, "As 4p": {"electrons_per_atom": 1.1, "centre_eV": -4.86, "lower_mark_eV": -6.8, "upper_mark_eV": -2.3}, "O 2p": {"electrons_per_atom": 4.6, "centre_eV": -3.06, "lower_mark_eV": -7.3, "upper_mark_eV": -0.6}}, "shares_within_0.3_eV_of_the_valence_band_top_percent": {"O 2p": 99}, "shares_within_0.3_eV_of_the_conduction_band_bottom_percent": {"O 2p": 86, "Fe 3d": 11, "the rest": 3}, "shares_of_the_highest_filled_state_percent": {"O 2p": 100}, "shares_of_the_lowest_empty_state_percent": {"O 2p": 85, "Fe 3d": 12, "the rest": 3}}, "structure": {"cell": {"a": 11.324, "b": 11.862, "c": 7.765}, "sites": [["Fe", "4d", 0.1924, 0, 0], ["Fe", "4e", 0, 0.1343, 0.2957], ["As", "2a", 0, 0, 0.6612], ["As", "4c", 0.25, 0.25, 0.1416], ["O", "2b", 0, 0.5, 0.2468], ["O", "4d", 0.092, 0, 0.1906], ["O", "4d", 0.1208, 0, 0.7855], ["O", "4d", 0.405, 0, 0.3306], ["O", "4e", 0, 0.1147, 0.5347], ["O", "4e", 0, 0.2393, 0.8838], ["O", "4e", 0, 0.3219, 0.7937], ["O", "8f", 0.1287, 0.2337, 0.2624], ["O", "8f", 0.2275, 0.3636, 0.0143]], "relaxed_in": "r²SCAN+U (U = 2.5 eV on Fe)", "starting_structure": "a calculated one from the Alexandria database"}, "ground_state": {"method": "r²SCAN+U", "program": "our DFT code", "energy_above_hull_meV_per_atom": 107, "magnetic_order": "antiferromagnetic", "kind_of_order_is_decided_in_this_method": false}, "notes_on_the_results": {"notes": ["The remaining notes are on the crystal's structure and ground state.", "The crystal's relaxation moved far from the starting structure.", "The crystal holds O₂ or O₃ units that are hardly reduced. They gain from oxygen's fitted energy without having reacted, so it looks more stable than it is.", "The magnetic order is undecided, since the lowest states are too close to rank with confidence."]}, "run_times": {"this_property": ["Our DFT code, r²SCAN+U single point with density of states (56 atoms, 36 k-points, 175-point k-mesh for the density of states, spin-polarised): 7.0 min on 16 vCPUs (AMD EPYC)."]}}